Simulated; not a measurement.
{"formula": "Ba2AgZnSn2", "space_group": "P-6m2", "property": "Mössbauer parameters", "of": {"nucleus": "119Sn"}, "method": {"name": "r²SCAN", "program": "dft", "known_error": "In our tests its isomer shifts missed 27 measured ones by 0.12 mm/s on average, and its splittings were typically a quarter off, and too large for tin(II)."}, "notes": ["The parameters are for atoms at rest. Velocities are for the γ ray of 23.87 keV. The splitting has the sign of eQVzz, for the excited level's tabulated quadrupole moment Q of −132 mb (Stone, IAEA, INDC(NDS)-0833, 2021). A site's number counts its element's sites in the structure's order.", "The isomer shift is against CaSnO₃ or SnO₂, from the density at the nucleus by a straight line that is fitted to the measured shifts of 27 sites. How well it ranks similar crystals hasn't been tested.", "Spin–orbit coupling is left out, which can move the gradients at and beside Sn. In our tests it moved some heavy elements' by next to nothing, and Bi's in Bi₂Se₃ by over half."], "values": {"sites": {"Sn1": {"isomer_shift_mm_per_s": 1.87, "quadrupole_splitting_mm_per_s": 0.98, "Vzz_1e21_V_per_m2": -11.8, "asymmetry": 0, "Vzz_axis": "along c"}, "Sn2": {"isomer_shift_mm_per_s": 1.93, "quadrupole_splitting_mm_per_s": 1.21, "Vzz_1e21_V_per_m2": -14.7, "asymmetry": 0, "Vzz_axis": "along c"}}, "mean_isomer_shift_mm_per_s": 1.9}, "structure": {"cell": {"a": 4.727, "c": 10.074}, "sites": [["Ba", "2g", 0, 0, 0.2466], ["Ag", "1c", "1/3", "2/3", 0], ["Zn", "1f", "2/3", "1/3", 0.5], ["Sn", "1d", "1/3", "2/3", 0.5], ["Sn", "1e", "2/3", "1/3", 0]], "relaxed_in": "r²SCAN", "starting_structure": "a calculated one from the Open Quantum Materials Database"}, "ground_state": {"method": "r²SCAN", "program": "dft", "energy_above_hull_meV_per_atom": 24, "magnetic_order": "none"}, "notes_on_the_results": {"notes": ["By Löwdin's projections, Sn1's valence shell holds 1.52 s and 3.59 p electrons, of which the p orbital along the axis of Vzz holds 1.29 electrons, and the two across it 1.15 each on average; Sn2's valence shell holds 1.47 s and 3.28 p electrons, of which the p orbital along the axis of Vzz holds 1.25 electrons, and the two across it 1.02 each on average. These counts move charge from anions to cations, so they compare only between sites with like neighbours, and to about 0.03 electron. In our tests such counts followed large changes of a gradient, but not always those of about 10%. In a few test crystals an s electron was worth about +3.6 mm/s of shift, and a p electron −0.4."]}, "run_times": {"this_property": ["r²SCAN single point with electric field gradients, 2 runs (6 atoms): 34 s (1,372 k-points) and 54 s (2,312 k-points) on 4 vCPUs (AMD EPYC).", "r²SCAN single point (6 atoms, 605 k-points): 25 s on 4 vCPUs (AMD EPYC).", "Together these used 7.5 vCPU-minutes."]}}